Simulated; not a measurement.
{"material": "amorphous Hf₀.₅Sc₀.₅O₁.₀₇N₀.₄₆ on GaN", "family": "amorphous insulators on GaN and silicon carbide", "design": {"channel": "GaN", "host": "Sc", "guest": "Hf", "share": 0.5, "nitrogen": 0.3}, "what": "one periodic stack of amorphous Hf₀.₅Sc₀.₅O₁.₀₇N₀.₄₆ and GaN(0001), with two interfaces", "formula": "Ga120Hf22Sc22H18N142O53", "method": "Quenched from the melt with the learned potential PET-MAD, and partly relaxed in r²SCAN with the channel's inner planes held. The barriers use this stack's line-up, HSE06 edges for the channel, and dielectric-dependent PBE0 edges for the vibrating glass. The channel is two mirrored halves, whose backs are capped with hydrogen and face each other across a gap.", "check_against_measurements": {"summary": "Barriers for holes were compared with 18 photoemission values from three groups, mostly of simple oxides on GaN. A change of insulator within one group's values was 0.63 eV off, against 1.03 eV for predicting no change, but among the metal oxides alone it was hardly better than predicting no change. Barriers for electrons failed the same check (1.6 eV off, no better than no change), and oxynitrides, the interface's own dipole and the other properties are unchecked.", "properties": {"barrier for holes": {"bar": "missed, with an error in a change of 0.63 eV, where 0.5 was allowed and predicting no change gives 1.03", "least_change_taken_as_resolved": "0.65 eV"}}, "failed": {"barrier for electrons": "an error in a change of 1.63 eV, against a bar of 0.50 and 1.60 for predicting no change"}}, "known_limit": "Against 12 measured cases on GaN and SiC, ten of this method's conduction edges were within about 0.8 eV, as often high as low. MgO's was about 3 eV too low, and that of an oxide of Al and Ti 1.5 eV too high. So a change in the barrier for electrons between insulators was no better than predicting none.", "caveats": ["By our own rule, a cell is partly crystallised if its cations' strongest Bragg peak is over half a perfect crystal's. Glassy ones have 0.15 to 0.4 of it, and some lie between.", "The hybrid's gaps of these glasses can miss those of real films by about 2 eV either way. Silica's is 9.9 eV against a measured 8.9 (Afanas'ev and Stesmans, 2000), and MgO's barriers on GaN are 2.3 eV for holes and 0.1 for electrons, against a measured 1.2 and 2.8 (Supardan and colleagues, 2019)."], "against_photoemission": "This very pair wasn't compared. In the check's HfO₂ on GaN, the barrier for holes is 0.31 eV above the median of 2 series of measurements (whose values span 1.3 eV). Nitrogen moves the valence edge, and this design may miss by another amount.", "quench_ps": 13.8, "partly_crystallised": false, "strongest_bragg_peak_of_the_cations": 0.317, "barriers_ev": {"electrons": 0.696, "holes": 0.303}, "r2scan_gap_at_one_k_point_ev": 2.131, "largest_force_left_ev_angstrom": 0.066, "structure_from_learned_potential": {"lattice_angstrom": [[9.567, 5.524, 0.0], [-9.567, 5.524, 0.0], [0.0, 0.0, 44.555]], "sites_fractional": [["Ga", 0.9967, 0.4967, 0.6296], ["Ga", 0.1618, 0.8317, 0.6301], ["Ga", 0.9937, 0.9956, 0.6292], ["Ga", 0.1634, 0.3334, 0.6275], ["Ga", 0.3319, 0.6648, 0.6294], ["Ga", 0.3346, 0.1646, 0.6281], ["Ga", 0.496, 0.4957, 0.6316], ["Ga", 0.6627, 0.8308, 0.6294], ["Ga", 0.4968, 0.9956, 0.6313], ["Ga", 0.6614, 0.3295, 0.6315], ["Ga", 0.8288, 0.6638, 0.6272], ["Ga", 0.8294, 0.1647, 0.631], ["N", 0.1634, 0.665, 0.6165], ["N", 0.3306, 0.996, 0.6155], ["N", 0.1648, 0.1646, 0.616], ["N", 0.3302, 0.4981, 0.6148], ["N", 0.4968, 0.8314, 0.6149], ["N", 0.4986, 0.331, 0.6148], ["N", 0.6611, 0.6634, 0.6156], ["N", 0.8296, 0.9997, 0.6154], ["N", 0.6634, 0.1635, 0.6164], ["N", 0.8296, 0.4956, 0.6154], ["N", 0.9971, 0.8318, 0.6145], ["N", 0.9949, 0.3297, 0.6154], ["Ga", 0.1664, 0.6666, 0.5718], ["Ga", 0.3335, 0.9992, 0.5715], ["Ga", 0.1667, 0.1663, 0.5714], ["Ga", 0.3338, 0.5002, 0.5713], ["Ga", 0.4997, 0.8335, 0.5714], ["Ga", 0.5005, 0.3336, 0.5715], ["Ga", 0.6652, 0.666, 0.5715], ["Ga", 0.8327, 0.0003, 0.5715], ["Ga", 0.6663, 0.1664, 0.5722], ["Ga", 0.8324, 0.4986, 0.5715], ["Ga", 0.0001, 0.8333, 0.571], ["Ga", 0.9987, 0.3325, 0.5713], ["N", 0.0, 0.5, 0.5571], ["N", 0.1667, 0.8333, 0.5571], ["N", 0.0, 0.0, 0.5571], ["N", 0.1667, 0.3333, 0.5571], ["N", 0.3333, 0.6667, 0.5571], ["N", 0.3333, 0.1667, 0.5571], ["N", 0.5, 0.5, 0.5571], ["N", 0.6667, 0.8333, 0.5571], ["N", 0.5, 0.0, 0.5571], ["N", 0.6667, 0.3333, 0.5571], ["N", 0.8333, 0.6667, 0.5571], ["N", 0.8333, 0.1667, 0.5571], ["Ga", 0.0, 0.5, 0.5131], ["Ga", 0.1667, 0.8333, 0.5131], ["Ga", 0.0, 0.0, 0.5131], ["Ga", 0.1667, 0.3333, 0.5131], ["Ga", 0.3333, 0.6667, 0.5131], ["Ga", 0.3333, 0.1667, 0.5131], ["Ga", 0.5, 0.5, 0.5131], ["Ga", 0.6667, 0.8333, 0.5131], ["Ga", 0.5, 0.0, 0.5131], ["Ga", 0.6667, 0.3333, 0.5131], ["Ga", 0.8333, 0.6667, 0.5131], ["Ga", 0.8333, 0.1667, 0.5131], ["N", 0.1667, 0.6667, 0.4988], ["N", 0.3333, 1.0, 0.4988], ["N", 0.1667, 0.1667, 0.4988], ["N", 0.3333, 0.5, 0.4988], ["N", 0.5, 0.8333, 0.4988], ["N", 0.5, 0.3333, 0.4988], ["N", 0.6667, 0.6667, 0.4988], ["N", 0.8333, 1.0, 0.4988], ["N", 0.6667, 0.1667, 0.4988], ["N", 0.8333, 0.5, 0.4988], ["N", 0.0, 0.8333, 0.4988], ["N", 1.0, 0.3333, 0.4988], ["Ga", 0.1667, 0.6667, 0.4549], ["Ga", 0.3333, 1.0, 0.4549], ["Ga", 0.1667, 0.1667, 0.4549], ["Ga", 0.3333, 0.5, 0.4549], ["Ga", 0.5, 0.8333, 0.4549], ["Ga", 0.5, 0.3333, 0.4549], ["Ga", 0.6667, 0.6667, 0.4549], ["Ga", 0.8333, 1.0, 0.4549], ["Ga", 0.6667, 0.1667, 0.4549], ["Ga", 0.8333, 0.5, 0.4549], ["Ga", 0.0, 0.8333, 0.4549], ["Ga", 1.0, 0.3333, 0.4549], ["N", 0.0, 0.5, 0.4405], ["N", 0.1667, 0.8333, 0.4405], ["N", 0.0, 0.0, 0.4405], ["N", 0.1667, 0.3333, 0.4405], ["N", 0.3333, 0.6667, 0.4405], ["N", 0.3333, 0.1667, 0.4405], ["N", 0.5, 0.5, 0.4405], ["N", 0.6667, 0.8333, 0.4405], ["N", 0.5, 0.0, 0.4405], ["N", 0.6667, 0.3333, 0.4405], ["N", 0.8333, 0.6667, 0.4405], ["N", 0.8333, 0.1667, 0.4405], ["Ga", 0.0, 0.5, 0.3966], ["Ga", 0.1667, 0.8333, 0.3966], ["Ga", 0.0, 0.0, 0.3966], ["Ga", 0.1667, 0.3333, 0.3966], ["Ga", 0.3333, 0.6667, 0.3966], ["Ga", 0.3333, 0.1667, 0.3966], ["Ga", 0.5, 0.5, 0.3966], ["Ga", 0.6667, 0.8333, 0.3966], ["Ga", 0.5, 0.0, 0.3966], ["Ga", 0.6667, 0.3333, 0.3966], ["Ga", 0.8333, 0.6667, 0.3966], ["Ga", 0.8333, 0.1667, 0.3966], ["N", 0.1667, 0.6667, 0.3822], ["N", 0.3333, 1.0, 0.3822], ["N", 0.1667, 0.1667, 0.3822], ["N", 0.3333, 0.5, 0.3822], ["N", 0.5, 0.8333, 0.3822], ["N", 0.5, 0.3333, 0.3822], ["N", 0.6667, 0.6667, 0.3822], ["N", 0.8333, 1.0, 0.3822], ["N", 0.6667, 0.1667, 0.3822], ["N", 0.8333, 0.5, 0.3822], ["N", 0.0, 0.8333, 0.3822], ["N", 1.0, 0.3333, 0.3822], ["H", 0.3333, 1.0, 0.3593], ["H", 0.1667, 0.1667, 0.3593], ["H", 0.3333, 0.5, 0.3593], ["H", 0.5, 0.8333, 0.3593], ["H", 0.6667, 0.6667, 0.3593], ["H", 0.6667, 0.1667, 0.3593], ["H", 0.8333, 0.5, 0.3593], ["H", 0.0, 0.8333, 0.3593], ["H", 1.0, 0.3333, 0.3593], ["Ga", 0.0031, 0.5052, 0.9987], ["Ga", 0.17, 0.8363, 0.0008], ["Ga", 0.0016, 0.0037, 0.9997], ["Ga", 0.1709, 0.3396, 0.0011], ["Ga", 0.3357, 0.6722, 0.9993], ["Ga", 0.337, 0.1685, 0.0011], ["Ga", 0.5003, 0.5038, 0.0007], ["Ga", 0.6694, 0.839, 0.0006], ["Ga", 0.5037, 0.004, 0.9988], ["Ga", 0.6728, 0.3393, 0.9994], ["Ga", 0.8367, 0.6692, 0.9993], ["Ga", 0.8372, 0.1706, 0.9999], ["N", 0.1679, 0.6696, 0.0142], ["N", 0.3371, 0.0027, 0.0144], ["N", 0.17, 0.1699, 0.0142], ["N", 0.3363, 0.5052, 0.0152], ["N", 0.504, 0.8395, 0.0146], ["N", 0.5042, 0.3367, 0.0136], ["N", 0.6693, 0.6709, 0.0138], ["N", 0.8361, 0.0042, 0.0145], ["N", 0.6701, 0.1717, 0.0136], ["N", 0.8355, 0.5031, 0.0144], ["N", 0.0026, 0.8371, 0.0143], ["N", 0.0023, 0.3375, 0.0136], ["Ga", 0.1667, 0.6667, 0.0581], ["Ga", 0.3341, 0.0001, 0.0584], ["Ga", 0.1669, 0.1669, 0.0583], ["Ga", 0.3339, 0.5011, 0.0585], ["Ga", 0.5004, 0.8341, 0.0581], ["Ga", 0.5011, 0.334, 0.0582], ["Ga", 0.6674, 0.6674, 0.058], ["Ga", 0.8336, 0.0005, 0.0583], ["Ga", 0.6669, 0.1672, 0.0578], ["Ga", 0.8338, 0.5004, 0.0581], ["Ga", 0.0003, 0.8336, 0.0581], ["Ga", 0.0002, 0.3341, 0.058], ["N", 0.0, 0.5, 0.0727], ["N", 0.1667, 0.8333, 0.0727], ["N", 0.0, 0.0, 0.0727], ["N", 0.1667, 0.3333, 0.0727], ["N", 0.3333, 0.6667, 0.0727], ["N", 0.3333, 0.1667, 0.0727], ["N", 0.5, 0.5, 0.0727], ["N", 0.6667, 0.8333, 0.0727], ["N", 0.5, 0.0, 0.0727], ["N", 0.6667, 0.3333, 0.0727], ["N", 0.8333, 0.6667, 0.0727], ["N", 0.8333, 0.1667, 0.0727], ["Ga", 0.0, 0.5, 0.1166], ["Ga", 0.1667, 0.8333, 0.1166], ["Ga", 0.0, 0.0, 0.1166], ["Ga", 0.1667, 0.3333, 0.1166], ["Ga", 0.3333, 0.6667, 0.1166], ["Ga", 0.3333, 0.1667, 0.1166], ["Ga", 0.5, 0.5, 0.1166], ["Ga", 0.6667, 0.8333, 0.1166], ["Ga", 0.5, 0.0, 0.1166], ["Ga", 0.6667, 0.3333, 0.1166], ["Ga", 0.8333, 0.6667, 0.1166], ["Ga", 0.8333, 0.1667, 0.1166], ["N", 0.1667, 0.6667, 0.131], ["N", 0.3333, 1.0, 0.131], ["N", 0.1667, 0.1667, 0.131], ["N", 0.3333, 0.5, 0.131], ["N", 0.5, 0.8333, 0.131], ["N", 0.5, 0.3333, 0.131], ["N", 0.6667, 0.6667, 0.131], ["N", 0.8333, 1.0, 0.131], ["N", 0.6667, 0.1667, 0.131], ["N", 0.8333, 0.5, 0.131], ["N", 0.0, 0.8333, 0.131], ["N", 1.0, 0.3333, 0.131], ["Ga", 0.1667, 0.6667, 0.1749], ["Ga", 0.3333, 1.0, 0.1749], ["Ga", 0.1667, 0.1667, 0.1749], ["Ga", 0.3333, 0.5, 0.1749], ["Ga", 0.5, 0.8333, 0.1749], ["Ga", 0.5, 0.3333, 0.1749], ["Ga", 0.6667, 0.6667, 0.1749], ["Ga", 0.8333, 1.0, 0.1749], ["Ga", 0.6667, 0.1667, 0.1749], ["Ga", 0.8333, 0.5, 0.1749], ["Ga", 0.0, 0.8333, 0.1749], ["Ga", 1.0, 0.3333, 0.1749], ["N", 0.0, 0.5, 0.1892], ["N", 0.1667, 0.8333, 0.1892], ["N", 0.0, 0.0, 0.1892], ["N", 0.1667, 0.3333, 0.1892], ["N", 0.3333, 0.6667, 0.1892], ["N", 0.3333, 0.1667, 0.1892], ["N", 0.5, 0.5, 0.1892], ["N", 0.6667, 0.8333, 0.1892], ["N", 0.5, 0.0, 0.1892], ["N", 0.6667, 0.3333, 0.1892], ["N", 0.8333, 0.6667, 0.1892], ["N", 0.8333, 0.1667, 0.1892], ["Ga", 0.0, 0.5, 0.2332], ["Ga", 0.1667, 0.8333, 0.2332], ["Ga", 0.0, 0.0, 0.2332], ["Ga", 0.1667, 0.3333, 0.2332], ["Ga", 0.3333, 0.6667, 0.2332], ["Ga", 0.3333, 0.1667, 0.2332], ["Ga", 0.5, 0.5, 0.2332], ["Ga", 0.6667, 0.8333, 0.2332], ["Ga", 0.5, 0.0, 0.2332], ["Ga", 0.6667, 0.3333, 0.2332], ["Ga", 0.8333, 0.6667, 0.2332], ["Ga", 0.8333, 0.1667, 0.2332], ["N", 0.1667, 0.6667, 0.2475], ["N", 0.3333, 1.0, 0.2475], ["N", 0.1667, 0.1667, 0.2475], ["N", 0.3333, 0.5, 0.2475], ["N", 0.5, 0.8333, 0.2475], ["N", 0.5, 0.3333, 0.2475], ["N", 0.6667, 0.6667, 0.2475], ["N", 0.8333, 1.0, 0.2475], ["N", 0.6667, 0.1667, 0.2475], ["N", 0.8333, 0.5, 0.2475], ["N", 0.0, 0.8333, 0.2475], ["N", 1.0, 0.3333, 0.2475], ["H", 0.3333, 1.0, 0.2704], ["H", 0.1667, 0.1667, 0.2704], ["H", 0.3333, 0.5, 0.2704], ["H", 0.5, 0.8333, 0.2704], ["H", 0.6667, 0.6667, 0.2704], ["H", 0.6667, 0.1667, 0.2704], ["H", 0.8333, 0.5, 0.2704], ["H", 0.0, 0.8333, 0.2704], ["H", 1.0, 0.3333, 0.2704], ["Hf", 0.8638, 0.0138, 0.8146], ["O", 0.6772, 0.9254, 0.8368], ["Sc", 0.4568, 0.1594, 0.7695], ["Sc", 0.1365, 0.8122, 0.7536], ["O", 0.6394, 0.3254, 0.7925], ["O", 0.6486, 0.9763, 0.7229], ["Hf", 0.495, 0.3287, 0.6989], ["Hf", 0.0163, 0.3558, 0.8794], ["Hf", 0.2689, 0.6131, 0.7576], ["O", 0.5363, 0.0422, 0.7886], ["O", 0.6793, 0.6725, 0.8478], ["O", 0.0145, 0.1749, 0.9044], ["O", 0.1517, 0.9969, 0.7219], ["N", 0.9362, 0.6708, 0.7308], ["Sc", 0.8195, 0.9907, 0.6966], ["N", 0.999, 0.0106, 0.957], ["Sc", 0.5338, 0.7125, 0.8223], ["O", 0.3938, 0.5397, 0.8442], ["O", 0.7259, 0.8384, 0.7868], ["O", 0.3438, 0.1707, 0.9578], ["O", 0.1502, 0.8433, 0.6722], ["O", 0.4431, 0.7622, 0.7839], ["O", 0.1458, 0.3254, 0.6711], ["O", 0.9701, 0.9478, 0.8447], ["O", 0.2473, 0.4544, 0.7838], ["O", 0.5179, 0.3816, 0.8458], ["Sc", 0.4976, 0.5214, 0.8789], ["N", 0.1555, 0.6774, 0.7824], ["Hf", 0.6805, 0.1729, 0.9308], ["O", 0.9811, 0.4736, 0.6716], ["O", 0.8317, 0.1686, 0.675], ["Sc", 0.455, 0.2025, 0.8653], ["O", 0.369, 0.8692, 0.9012], ["Sc", 0.3293, 0.3537, 0.8231], ["O", 0.8977, 0.3951, 0.7946], ["Sc", 0.3123, 0.5162, 0.9333], ["Hf", 0.4994, 0.8281, 0.9326], ["O", 0.6608, 0.8475, 0.6709], ["Hf", 0.4453, 0.454, 0.7553], ["O", 0.8236, 0.156, 0.9575], ["Sc", 0.5656, 0.9604, 0.8671], ["N", 0.3008, 0.3037, 0.7235], ["O", 0.1728, 0.0146, 0.9089], ["Hf", 0.1604, 0.1636, 0.6899], ["N", 0.5067, 0.0146, 0.9559], ["Hf", 0.8597, 0.5173, 0.9298], ["N", 0.1478, 0.8005, 0.838], ["N", 0.9853, 0.9936, 0.6718], ["O", 0.1426, 0.2996, 0.8494], ["Hf", 0.9735, 0.8195, 0.6955], ["N", 0.3494, 0.6826, 0.958], ["O", 0.3463, 0.6598, 0.6708], ["Hf", 0.1398, 0.9637, 0.8196], ["Hf", 0.0055, 0.6086, 0.8185], ["Hf", 0.0046, 0.843, 0.936], ["N", 0.0221, 0.9367, 0.7776], ["Hf", 0.3288, 0.9775, 0.6988], ["O", 0.2763, 0.9754, 0.7843], ["Sc", 0.6519, 0.1614, 0.7005], ["O", 0.9862, 0.5093, 0.958], ["O", 0.5314, 0.54, 0.796], ["N", 0.3415, 0.3195, 0.9019], ["O", 0.0117, 0.1641, 0.723], ["N", 0.6149, 0.4513, 0.7374], ["Hf", 0.8481, 0.0184, 0.9288], ["Hf", 0.1357, 0.1451, 0.7576], ["Hf", 0.7965, 0.4609, 0.7584], ["O", 0.5826, 0.1352, 0.8475], ["O", 0.1565, 0.4857, 0.7234], ["Sc", 0.2287, 0.6845, 0.8709], ["O", 0.1886, 0.3448, 0.9597], ["Sc", 0.8743, 0.7474, 0.8698], ["O", 0.1774, 0.8624, 0.9582], ["O", 0.8467, 0.3442, 0.904], ["N", 0.8431, 0.6714, 0.9568], ["Sc", 0.1575, 0.1562, 0.8751], ["O", 0.9775, 0.6931, 0.9029], ["N", 0.8435, 0.6213, 0.79], ["O", 0.1728, 0.513, 0.9005], ["O", 0.6601, 0.5128, 0.908], ["O", 0.8433, 0.6641, 0.6689], ["N", 0.4684, 0.4627, 0.6725], ["Sc", 0.8301, 0.4976, 0.6919], ["O", 0.8436, 0.8432, 0.9078], ["Sc", 0.0581, 0.3587, 0.8116], ["N", 0.0728, 0.5047, 0.8457], ["Sc", 0.6209, 0.9363, 0.7666], ["O", 0.8332, 0.8493, 0.7221], ["Hf", 0.7187, 0.2018, 0.8107], ["O", 0.5056, 0.1738, 0.9085], ["N", 0.2757, 0.1388, 0.8416], ["Sc", 0.3248, 0.4923, 0.694], ["Sc", 0.3366, 0.8469, 0.8061], ["O", 0.6782, 0.8494, 0.957], ["N", 0.4758, 0.1427, 0.7245], ["O", 0.5019, 0.501, 0.9585], ["O", 0.7884, 0.1016, 0.7837], ["Hf", 0.8439, 0.7745, 0.7628], ["Hf", 0.3398, 0.9978, 0.9313], ["O", 0.8441, 0.5683, 0.8486], ["Sc", 0.1791, 0.1854, 0.9384], ["N", 0.6545, 0.3258, 0.6742], ["Hf", 0.9868, 0.3392, 0.7027], ["N", 0.8307, 0.3485, 0.7247], ["O", 0.6812, 0.3454, 0.9551], ["O", 0.3351, 0.2566, 0.7798], ["O", 0.0547, 0.1792, 0.7946], ["N", 0.6776, 0.0139, 0.9064], ["O", 0.3239, 0.1479, 0.6718], ["N", 0.4845, 0.9831, 0.674], ["N", 0.5021, 0.6686, 0.9083], ["O", 0.3, 0.8173, 0.7279], ["Hf", 0.6818, 0.5226, 0.8208], ["O", 0.4025, 0.7922, 0.8441], ["Sc", 0.4953, 0.8191, 0.6944], ["Sc", 0.5013, 0.3452, 0.9326], ["Sc", 0.6649, 0.6687, 0.9355], ["O", 0.4367, 0.6159, 0.732], ["O", 0.8778, 0.2025, 0.8368]]}, "structure_after_r2scan": {"lattice_angstrom": [[9.567, 5.524, 0.0], [-9.567, 5.524, 0.0], [0.0, 0.0, 44.555]], "sites_fractional": [["Ga", 0.9983, 0.4958, 0.6297], ["Ga", 0.1628, 0.8312, 0.6302], ["Ga", 0.9947, 0.9948, 0.6297], ["Ga", 0.1644, 0.3324, 0.6277], ["Ga", 0.3333, 0.6645, 0.6294], ["Ga", 0.3355, 0.1638, 0.6283], ["Ga", 0.4969, 0.4947, 0.6318], ["Ga", 0.6637, 0.8303, 0.6295], ["Ga", 0.4978, 0.9947, 0.6316], ["Ga", 0.6628, 0.3287, 0.6316], ["Ga", 0.8305, 0.6632, 0.6275], ["Ga", 0.8304, 0.1638, 0.6313], ["N", 0.1645, 0.6646, 0.6165], ["N", 0.3315, 0.9954, 0.6156], ["N", 0.166, 0.1641, 0.616], ["N", 0.331, 0.4974, 0.6149], ["N", 0.4981, 0.8309, 0.615], ["N", 0.4994, 0.33, 0.6149], ["N", 0.6628, 0.6631, 0.6157], ["N", 0.8306, 0.9991, 0.6155], ["N", 0.6647, 0.1627, 0.6165], ["N", 0.8313, 0.4952, 0.6155], ["N", 0.9981, 0.8312, 0.6146], ["N", 0.9959, 0.3287, 0.6154], ["Ga", 0.1665, 0.6666, 0.572], ["Ga", 0.3336, 0.9992, 0.5717], ["Ga", 0.1668, 0.1662, 0.5715], ["Ga", 0.3339, 0.5002, 0.5715], ["Ga", 0.4999, 0.8336, 0.5716], ["Ga", 0.5006, 0.3335, 0.5716], ["Ga", 0.6654, 0.6661, 0.5717], ["Ga", 0.8328, 0.0003, 0.5717], ["Ga", 0.6663, 0.1662, 0.5724], ["Ga", 0.8325, 0.4986, 0.5716], ["Ga", 0.0002, 0.8334, 0.5712], ["Ga", 0.9987, 0.3323, 0.5714], ["N", 0.0, 0.5, 0.5571], ["N", 0.1667, 0.8333, 0.5571], ["N", 0.0, 0.0, 0.5571], ["N", 0.1667, 0.3333, 0.5571], ["N", 0.3333, 0.6667, 0.5571], ["N", 0.3333, 0.1667, 0.5571], ["N", 0.5, 0.5, 0.5571], ["N", 0.6667, 0.8333, 0.5571], ["N", 0.5, 0.0, 0.5571], ["N", 0.6667, 0.3333, 0.5571], ["N", 0.8333, 0.6667, 0.5571], ["N", 0.8333, 0.1667, 0.5571], ["Ga", 0.0, 0.5, 0.5131], ["Ga", 0.1667, 0.8333, 0.5131], ["Ga", 0.0, 0.0, 0.5131], ["Ga", 0.1667, 0.3333, 0.5131], ["Ga", 0.3333, 0.6667, 0.5131], ["Ga", 0.3333, 0.1667, 0.5131], ["Ga", 0.5, 0.5, 0.5131], ["Ga", 0.6667, 0.8333, 0.5131], ["Ga", 0.5, 0.0, 0.5131], ["Ga", 0.6667, 0.3333, 0.5131], ["Ga", 0.8333, 0.6667, 0.5131], ["Ga", 0.8333, 0.1667, 0.5131], ["N", 0.1667, 0.6667, 0.4988], ["N", 0.3333, 1.0, 0.4988], ["N", 0.1667, 0.1667, 0.4988], ["N", 0.3333, 0.5, 0.4988], ["N", 0.5, 0.8333, 0.4988], ["N", 0.5, 0.3333, 0.4988], ["N", 0.6667, 0.6667, 0.4988], ["N", 0.8333, 1.0, 0.4988], ["N", 0.6667, 0.1667, 0.4988], ["N", 0.8333, 0.5, 0.4988], ["N", 0.0, 0.8333, 0.4988], ["N", 1.0, 0.3333, 0.4988], ["Ga", 0.1667, 0.6667, 0.4549], ["Ga", 0.3333, 1.0, 0.4549], ["Ga", 0.1667, 0.1667, 0.4549], ["Ga", 0.3333, 0.5, 0.4549], ["Ga", 0.5, 0.8333, 0.4549], ["Ga", 0.5, 0.3333, 0.4549], ["Ga", 0.6667, 0.6667, 0.4549], ["Ga", 0.8333, 1.0, 0.4549], ["Ga", 0.6667, 0.1667, 0.4549], ["Ga", 0.8333, 0.5, 0.4549], ["Ga", 0.0, 0.8333, 0.4549], ["Ga", 1.0, 0.3333, 0.4549], ["N", 0.0, 0.5, 0.4405], ["N", 0.1667, 0.8333, 0.4405], ["N", 0.0, 0.0, 0.4405], ["N", 0.1667, 0.3333, 0.4405], ["N", 0.3333, 0.6667, 0.4405], ["N", 0.3333, 0.1667, 0.4405], ["N", 0.5, 0.5, 0.4405], ["N", 0.6667, 0.8333, 0.4405], ["N", 0.5, 0.0, 0.4405], ["N", 0.6667, 0.3333, 0.4405], ["N", 0.8333, 0.6667, 0.4405], ["N", 0.8333, 0.1667, 0.4405], ["Ga", 0.0, 0.5, 0.3966], ["Ga", 0.1667, 0.8333, 0.3966], ["Ga", 0.0, 0.0, 0.3966], ["Ga", 0.1667, 0.3333, 0.3966], ["Ga", 0.3333, 0.6667, 0.3966], ["Ga", 0.3333, 0.1667, 0.3966], ["Ga", 0.5, 0.5, 0.3966], ["Ga", 0.6667, 0.8333, 0.3966], ["Ga", 0.5, 0.0, 0.3966], ["Ga", 0.6667, 0.3333, 0.3966], ["Ga", 0.8333, 0.6667, 0.3966], ["Ga", 0.8333, 0.1667, 0.3966], ["N", 0.1667, 0.6667, 0.3822], ["N", 0.3333, 1.0, 0.3822], ["N", 0.1667, 0.1667, 0.3822], ["N", 0.3333, 0.5, 0.3822], ["N", 0.5, 0.8333, 0.3822], ["N", 0.5, 0.3333, 0.3822], ["N", 0.6667, 0.6667, 0.3822], ["N", 0.8333, 1.0, 0.3822], ["N", 0.6667, 0.1667, 0.3822], ["N", 0.8333, 0.5, 0.3822], ["N", 0.0, 0.8333, 0.3822], ["N", 1.0, 0.3333, 0.3822], ["H", 0.3333, 1.0, 0.3593], ["H", 0.1667, 0.1667, 0.3593], ["H", 0.3333, 0.5, 0.3593], ["H", 0.5, 0.8333, 0.3593], ["H", 0.6667, 0.6667, 0.3593], ["H", 0.6667, 0.1667, 0.3593], ["H", 0.8333, 0.5, 0.3593], ["H", 0.0, 0.8333, 0.3593], ["H", 1.0, 0.3333, 0.3593], ["Ga", 0.002, 0.5042, 0.9986], ["Ga", 0.1695, 0.8358, 0.0008], ["Ga", 0.0007, 0.0029, 0.9997], ["Ga", 0.1704, 0.339, 0.0012], ["Ga", 0.335, 0.6706, 0.9991], ["Ga", 0.3364, 0.1679, 0.0011], ["Ga", 0.4997, 0.5029, 0.0008], ["Ga", 0.6687, 0.8383, 0.0004], ["Ga", 0.5028, 0.0033, 0.9985], ["Ga", 0.6722, 0.3385, 0.9993], ["Ga", 0.836, 0.6683, 0.9992], ["Ga", 0.8359, 0.1694, 0.9997], ["N", 0.1673, 0.669, 0.0142], ["N", 0.3365, 0.0022, 0.0145], ["N", 0.1697, 0.1694, 0.0143], ["N", 0.3359, 0.5043, 0.0153], ["N", 0.5034, 0.8386, 0.0144], ["N", 0.5038, 0.336, 0.0137], ["N", 0.6687, 0.6704, 0.0138], ["N", 0.8351, 0.0035, 0.0145], ["N", 0.6696, 0.1711, 0.0136], ["N", 0.8349, 0.5022, 0.0145], ["N", 0.0023, 0.8364, 0.0143], ["N", 0.0013, 0.3365, 0.0136], ["Ga", 0.1667, 0.6667, 0.0579], ["Ga", 0.334, 1.0, 0.0583], ["Ga", 0.1669, 0.1668, 0.0582], ["Ga", 0.3338, 0.501, 0.0585], ["Ga", 0.5003, 0.8341, 0.0579], ["Ga", 0.5011, 0.3339, 0.0581], ["Ga", 0.6674, 0.6675, 0.0579], ["Ga", 0.8335, 0.0005, 0.0582], ["Ga", 0.6668, 0.1671, 0.0577], ["Ga", 0.8337, 0.5003, 0.058], ["Ga", 0.0002, 0.8336, 0.058], ["Ga", 0.9999, 0.334, 0.0578], ["N", 0.0, 0.5, 0.0727], ["N", 0.1667, 0.8333, 0.0727], ["N", 0.0, 0.0, 0.0727], ["N", 0.1667, 0.3333, 0.0727], ["N", 0.3333, 0.6667, 0.0727], ["N", 0.3333, 0.1667, 0.0727], ["N", 0.5, 0.5, 0.0727], ["N", 0.6667, 0.8333, 0.0727], ["N", 0.5, 0.0, 0.0727], ["N", 0.6667, 0.3333, 0.0727], ["N", 0.8333, 0.6667, 0.0727], ["N", 0.8333, 0.1667, 0.0727], ["Ga", 0.0, 0.5, 0.1166], ["Ga", 0.1667, 0.8333, 0.1166], ["Ga", 0.0, 0.0, 0.1166], ["Ga", 0.1667, 0.3333, 0.1166], ["Ga", 0.3333, 0.6667, 0.1166], ["Ga", 0.3333, 0.1667, 0.1166], ["Ga", 0.5, 0.5, 0.1166], ["Ga", 0.6667, 0.8333, 0.1166], ["Ga", 0.5, 0.0, 0.1166], ["Ga", 0.6667, 0.3333, 0.1166], ["Ga", 0.8333, 0.6667, 0.1166], ["Ga", 0.8333, 0.1667, 0.1166], ["N", 0.1667, 0.6667, 0.131], ["N", 0.3333, 1.0, 0.131], ["N", 0.1667, 0.1667, 0.131], ["N", 0.3333, 0.5, 0.131], ["N", 0.5, 0.8333, 0.131], ["N", 0.5, 0.3333, 0.131], ["N", 0.6667, 0.6667, 0.131], ["N", 0.8333, 1.0, 0.131], ["N", 0.6667, 0.1667, 0.131], ["N", 0.8333, 0.5, 0.131], ["N", 0.0, 0.8333, 0.131], ["N", 1.0, 0.3333, 0.131], ["Ga", 0.1667, 0.6667, 0.1749], ["Ga", 0.3333, 1.0, 0.1749], ["Ga", 0.1667, 0.1667, 0.1749], ["Ga", 0.3333, 0.5, 0.1749], ["Ga", 0.5, 0.8333, 0.1749], ["Ga", 0.5, 0.3333, 0.1749], ["Ga", 0.6667, 0.6667, 0.1749], ["Ga", 0.8333, 1.0, 0.1749], ["Ga", 0.6667, 0.1667, 0.1749], ["Ga", 0.8333, 0.5, 0.1749], ["Ga", 0.0, 0.8333, 0.1749], ["Ga", 1.0, 0.3333, 0.1749], ["N", 0.0, 0.5, 0.1892], ["N", 0.1667, 0.8333, 0.1892], ["N", 0.0, 0.0, 0.1892], ["N", 0.1667, 0.3333, 0.1892], ["N", 0.3333, 0.6667, 0.1892], ["N", 0.3333, 0.1667, 0.1892], ["N", 0.5, 0.5, 0.1892], ["N", 0.6667, 0.8333, 0.1892], ["N", 0.5, 0.0, 0.1892], ["N", 0.6667, 0.3333, 0.1892], ["N", 0.8333, 0.6667, 0.1892], ["N", 0.8333, 0.1667, 0.1892], ["Ga", 0.0, 0.5, 0.2332], ["Ga", 0.1667, 0.8333, 0.2332], ["Ga", 0.0, 0.0, 0.2332], ["Ga", 0.1667, 0.3333, 0.2332], ["Ga", 0.3333, 0.6667, 0.2332], ["Ga", 0.3333, 0.1667, 0.2332], ["Ga", 0.5, 0.5, 0.2332], ["Ga", 0.6667, 0.8333, 0.2332], ["Ga", 0.5, 0.0, 0.2332], ["Ga", 0.6667, 0.3333, 0.2332], ["Ga", 0.8333, 0.6667, 0.2332], ["Ga", 0.8333, 0.1667, 0.2332], ["N", 0.1667, 0.6667, 0.2475], ["N", 0.3333, 1.0, 0.2475], ["N", 0.1667, 0.1667, 0.2475], ["N", 0.3333, 0.5, 0.2475], ["N", 0.5, 0.8333, 0.2475], ["N", 0.5, 0.3333, 0.2475], ["N", 0.6667, 0.6667, 0.2475], ["N", 0.8333, 1.0, 0.2475], ["N", 0.6667, 0.1667, 0.2475], ["N", 0.8333, 0.5, 0.2475], ["N", 0.0, 0.8333, 0.2475], ["N", 1.0, 0.3333, 0.2475], ["H", 0.3333, 1.0, 0.2704], ["H", 0.1667, 0.1667, 0.2704], ["H", 0.3333, 0.5, 0.2704], ["H", 0.5, 0.8333, 0.2704], ["H", 0.6667, 0.6667, 0.2704], ["H", 0.6667, 0.1667, 0.2704], ["H", 0.8333, 0.5, 0.2704], ["H", 0.0, 0.8333, 0.2704], ["H", 1.0, 0.3333, 0.2704], ["Hf", 0.8685, 0.0111, 0.8142], ["O", 0.683, 0.9236, 0.8368], ["Sc", 0.4602, 0.1588, 0.7697], ["Sc", 0.1417, 0.8127, 0.7536], ["O", 0.6431, 0.3253, 0.7929], ["O", 0.652, 0.975, 0.7229], ["Hf", 0.5002, 0.3298, 0.6989], ["Hf", 0.0148, 0.3527, 0.8789], ["Hf", 0.2715, 0.6128, 0.7574], ["O", 0.5403, 0.0412, 0.7887], ["O", 0.6775, 0.6684, 0.8481], ["O", 0.0136, 0.173, 0.9043], ["O", 0.155, 0.9958, 0.7219], ["N", 0.9398, 0.6694, 0.7311], ["Sc", 0.8214, 0.9881, 0.6967], ["N", 0.997, 0.0089, 0.9571], ["Sc", 0.5352, 0.7098, 0.8222], ["O", 0.393, 0.5366, 0.844], ["O", 0.7291, 0.8372, 0.7868], ["O", 0.3419, 0.1692, 0.9581], ["O", 0.1526, 0.8437, 0.6721], ["O", 0.446, 0.761, 0.7837], ["O", 0.1488, 0.3233, 0.6709], ["O", 0.9708, 0.9417, 0.8447], ["O", 0.2502, 0.4544, 0.7836], ["O", 0.518, 0.3789, 0.846], ["Sc", 0.4963, 0.5185, 0.879], ["N", 0.1598, 0.6791, 0.7821], ["Hf", 0.6789, 0.1711, 0.9306], ["O", 0.9849, 0.4712, 0.6714], ["O", 0.8337, 0.1662, 0.6749], ["Sc", 0.4605, 0.1997, 0.8648], ["O", 0.3666, 0.8654, 0.9013], ["Sc", 0.3305, 0.351, 0.8227], ["O", 0.9022, 0.3946, 0.7942], ["Sc", 0.3084, 0.5111, 0.9327], ["Hf", 0.496, 0.8238, 0.9326], ["O", 0.6623, 0.8455, 0.6709], ["Hf", 0.4487, 0.4555, 0.7551], ["O", 0.82, 0.1532, 0.9575], ["Sc", 0.5707, 0.9584, 0.8666], ["N", 0.3044, 0.3058, 0.7232], ["O", 0.1713, 0.0133, 0.9093], ["Hf", 0.1636, 0.1622, 0.6904], ["N", 0.5035, 0.0122, 0.9558], ["Hf", 0.8578, 0.5142, 0.9296], ["N", 0.1561, 0.799, 0.8381], ["N", 0.9878, 0.9924, 0.6721], ["O", 0.1447, 0.2986, 0.8493], ["Hf", 0.9761, 0.8178, 0.6958], ["N", 0.3484, 0.6779, 0.958], ["O", 0.3484, 0.659, 0.6707], ["Hf", 0.1437, 0.9613, 0.8204], ["Hf", 0.0086, 0.6086, 0.8185], ["Hf", 0.0033, 0.841, 0.936], ["N", 0.0238, 0.937, 0.7786], ["Hf", 0.3311, 0.9759, 0.6989], ["O", 0.279, 0.9754, 0.7847], ["Sc", 0.6551, 0.1604, 0.7008], ["O", 0.9841, 0.5075, 0.958], ["O", 0.5337, 0.5388, 0.7962], ["N", 0.3388, 0.3211, 0.9031], ["O", 0.0148, 0.1633, 0.7231], ["N", 0.6168, 0.4495, 0.7376], ["Hf", 0.847, 0.0166, 0.9284], ["Hf", 0.1392, 0.145, 0.758], ["Hf", 0.8008, 0.4617, 0.7581], ["O", 0.587, 0.133, 0.8472], ["O", 0.1589, 0.4845, 0.7233], ["Sc", 0.2327, 0.6829, 0.8703], ["O", 0.1883, 0.3435, 0.9601], ["Sc", 0.8691, 0.745, 0.8701], ["O", 0.1762, 0.8613, 0.9584], ["O", 0.8452, 0.3425, 0.9039], ["N", 0.8414, 0.6696, 0.9569], ["Sc", 0.162, 0.1594, 0.8759], ["O", 0.9734, 0.6911, 0.9032], ["N", 0.8456, 0.6201, 0.7902], ["O", 0.1708, 0.5101, 0.9001], ["O", 0.6571, 0.5096, 0.9082], ["O", 0.8485, 0.6631, 0.6689], ["N", 0.4709, 0.4621, 0.6725], ["Sc", 0.8355, 0.4958, 0.6917], ["O", 0.841, 0.8411, 0.9082], ["Sc", 0.0618, 0.3593, 0.8113], ["N", 0.0746, 0.5036, 0.8454], ["Sc", 0.6242, 0.9352, 0.7666], ["O", 0.8365, 0.8479, 0.7224], ["Hf", 0.7238, 0.2014, 0.8105], ["O", 0.5034, 0.1724, 0.9087], ["N", 0.2785, 0.1376, 0.8421], ["Sc", 0.3266, 0.4914, 0.6937], ["Sc", 0.3419, 0.8476, 0.806], ["O", 0.6753, 0.8461, 0.9571], ["N", 0.4789, 0.1405, 0.7247], ["O", 0.5021, 0.4987, 0.9589], ["O", 0.7925, 0.1, 0.7837], ["Hf", 0.8479, 0.7739, 0.7631], ["Hf", 0.3375, 0.9948, 0.9308], ["O", 0.8464, 0.5691, 0.8485], ["Sc", 0.1769, 0.1832, 0.9388], ["N", 0.6583, 0.3249, 0.6741], ["Hf", 0.9904, 0.3368, 0.703], ["N", 0.8336, 0.3469, 0.7244], ["O", 0.6796, 0.3436, 0.9555], ["O", 0.3387, 0.2569, 0.7797], ["O", 0.0592, 0.1801, 0.7947], ["N", 0.6773, 0.013, 0.9065], ["O", 0.3267, 0.148, 0.6718], ["N", 0.487, 0.9821, 0.6742], ["N", 0.5001, 0.6655, 0.9084], ["O", 0.3035, 0.8164, 0.7277], ["Hf", 0.6829, 0.5193, 0.8208], ["O", 0.4077, 0.7899, 0.8439], ["Sc", 0.4973, 0.8163, 0.6948], ["Sc", 0.499, 0.3427, 0.933], ["Sc", 0.663, 0.666, 0.9357], ["O", 0.4398, 0.6171, 0.7315], ["O", 0.8809, 0.2027, 0.8369]]}, "definitions": "The barrier for holes is the channel's valence edge less the insulator's, and that for electrons is the insulator's conduction edge less the channel's. By our own rule, the glass's valence edge passes over one filled level for every 20 anions, which in oxides usually puts it 0.2 to 0.7 eV under the highest, and with nitrogen can put it further. Its conduction edge passes over up to as many empty levels that are spread over fewer than ten atoms.", "run_times": ["r²SCAN and HSE06 on the channel's crystal (4 atoms): 11 s on 16 vCPUs (Intel Xeon).", "melt, quench and vibrations of the glass with PET-MAD, 6 runs (106 atoms): 1,974 to 2,204 s each on 4 vCPUs (AMD EPYC).", "r²SCAN relaxation of the glass in the DFT code, 6 runs (106 atoms): 288 to 618 s each on 16 vCPUs (Intel Xeon).", "levels of the glass in the DFT code, once with HSE06 and twice with dielectric-dependent PBE0, 6 runs (106 atoms): 526 to 1,512 s each on 16 vCPUs (Intel Xeon).", "melt and quench of the insulator on the channel with PET-MAD, 10 runs (287 atoms): 548 to 1,653 s each on 16 vCPUs (AMD EPYC, Intel Xeon).", "r²SCAN relaxation of the stack in the DFT code, 10 runs (377 atoms): 414 to 1,389 s each on 16 vCPUs (Intel Xeon)."]}